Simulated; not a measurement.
{"formula": "Sr5As3H", "space_group": "P6_3/mcm", "property": "band gap under pressure", "method": {"name": "r²SCAN+rVV10, from cells of slightly less and more volume with the shape and atoms relaxed, at 0 K", "program": "dft", "known_error": "In our tests of r²SCAN on nine mostly stiff crystals without moments, the gap's dE/d ln V was on average 1.0 eV from the measured one and its dE/dP 7 meV per GPa, though a soft crystal's error per GPa can be many times that."}, "caution": "Some of these results are doubtful; see the notes after them.", "values": {"gap_slope_with_pressure_meV_per_GPa": -32.9, "gap_slope_with_log_volume_eV": 1.36, "least_direct_gap_slope_with_log_volume_eV": 1.2, "hydrostatic_bulk_modulus_GPa": 41.4}, "structure": {"cell": {"a": 8.932, "c": 7.053}, "sites": [["Sr", "4d", "1/3", "2/3", 0], ["Sr", "6g", 0.249, 0, 0.25], ["As", "6g", 0.6083, 0, 0.25], ["H", "2b", 0, 0, 0]], "relaxed_in": "r²SCAN+rVV10", "starting_structure": "a measured one from the Crystallography Open Database"}, "ground_state": {"method": "r²SCAN+rVV10", "program": "dft", "energy_above_hull_meV_per_atom": 0, "band_gap_eV": 1.03, "magnetic_order": "none"}, "notes_on_the_results": {"notes": ["With 2% less and more volume (steps of 0.02 in ln V), and the shape and atoms relaxed, the pressure changes by +0.86 and −0.79 GPa, which is a bulk modulus of 41.4 GPa. Each 1% of volume changes a by 0.22% and c by 0.57%.", "The r²SCAN+rVV10 gap changes by −28 meV when squeezed and by +27 meV when stretched, so dE/d ln V is 1.36 eV and dE/dP is −32.9 meV per GPa.", "The least direct gap changes by −25 meV when squeezed and by +23 meV when stretched, so its dE/d ln V is 1.20 eV and its dE/dP is −28.9 meV per GPa.", "Its elastic constants didn't settle whether the structure is mechanically stable, and these results are for it with its symmetry kept.", "The remaining notes are on the crystal's structure and ground state.", "At its size, the gap in r²SCAN+rVV10 is typically 20 to 40% too narrow, by our tests, and can be under half the real one."]}, "run_times": {"this_property": ["r²SCAN+rVV10 relaxation in a fixed cell, 5 runs (18 atoms, 150 k-points): from 11 s (1 step) to 17 s (3 steps) on 16 vCPUs (AMD EPYC), summing to 70 s.", "r²SCAN+rVV10 single point with band energies, 3 runs (18 atoms, 36 k-points): from 9 s (bands at 30 k-points) to 9 s (bands at 20 k-points) on 16 vCPUs (AMD EPYC), summing to 27 s.", "Together these used 26 vCPU-minutes."]}}